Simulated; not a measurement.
{"formula": "Pd4Cu7Ag", "space_group": "P-1", "property": "Bader charges", "method": {"name": "r²SCAN, with Bader's analysis of the density", "program": "our DFT code", "known_error": "In our tests on over 100 crystals, our DFT code's and VASP's mean charges of an element differed by 0.01 e in the median, and by about 0.3 e at most, in perchlorates, where our DFT code's match a calculation with all the electrons."}, "notes": ["A Bader charge is not an oxidation state: in a salt it's usually smaller, and in an alloy it also counts how the atoms share the space.", "Our own script averages the atoms' charges, and gives any maximum of the density on a bond between two like atoms of a non-metal or metalloid to those atoms.", "Electrons between the atoms, as in an electride, count as an atom's unless the density has a maximum there."], "structure": {"cell": {"a": 5.248, "b": 5.761, "c": 5.985, "alpha": 73.65, "beta": 78.3, "gamma": 66.23}, "sites": [["Pd", "2i", 0.0872, 0.1819, 0.3318], ["Pd", "2i", 0.329, 0.6498, 0.3283], ["Cu", "1a", 0, 0, 0], ["Cu", "2i", 0.1727, 0.3265, 0.6748], ["Cu", "2i", 0.2447, 0.5133, 0.9905], ["Cu", "2i", 0.4053, 0.8404, 0.6596], ["Ag", "1d", 0.5, 0, 0]], "relaxed_in": "r²SCAN", "starting_structure": "a calculated one from the Alexandria database"}, "values": {"mean_charges_e": {"Pd": -0.28, "Cu": 0.17, "Ag": -0.02}, "mean_basin_volumes_Å3": {"Pd": 15.6, "Cu": 11.5, "Ag": 14.9}}, "ground_state": {"method": "r²SCAN", "program": "our DFT code", "energy_above_hull_meV_per_atom": 44, "magnetic_order": "none"}, "run_times": {"this_property": ["Our DFT code, r²SCAN single point with Bader charges (12 atoms, 616 k-points): 63 s on 16 vCPUs (Intel Xeon)."]}}